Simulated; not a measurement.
{"formula": "PbSbO2Cl", "space_group": "Cmcm", "property": "Mössbauer parameters", "of": {"nucleus": "121Sb"}, "method": {"name": "r²SCAN", "program": "dft", "known_error": "In our tests its isomer shifts missed 16 measured ones by 0.5 mm/s on average, and its quadrupole couplings missed 83 measured ones of various elements, three of them Sb's, by 10% in the median."}, "notes": ["The parameters are for atoms at rest. Velocities are for the γ ray of 37.13 keV. The coupling is eQVzz, for the ground level's tabulated quadrupole moment Q of −543 mb (Stone, IAEA, INDC(NDS)-0833, 2021).", "The isomer shift is against InSb, from the density at the nucleus by a straight line that is fitted to the measured shifts of 16 sites. In our tests that line put InSb itself at +0.47 mm/s, and not at zero. How well it ranks similar crystals hasn't been tested.", "Spin–orbit coupling is left out, which can move the gradients at and beside Pb and Sb. In our tests it moved some heavy elements' by next to nothing, and Bi's in Bi₂Se₃ by over half.", "The remaining notes are on the crystal's structure and ground state.", "The gap in r²SCAN is typically 20 to 30% too narrow, by our tests.", "With spin–orbit coupling a gap in r²SCAN is usually too narrow, so it needn't be nearer the real one than the gap without."], "values": {"sites": {"Sb": {"isomer_shift_mm_per_s": -4.12, "quadrupole_coupling_mm_per_s": 12.67, "Vzz_1e21_V_per_m2": -28.9, "asymmetry": 0.2, "Vzz_axis": "along b"}}}, "structure": {"cell": {"a": 5.632, "b": 12.356, "c": 5.457}, "sites": [["Pb", "4c", 0, 0.1178, 0.25], ["Sb", "4c", 0, 0.4215, 0.25], ["O", "8e", 0.2741, 0, 0], ["Cl", "4c", 0, 0.7569, 0.25]], "relaxed_in": "r²SCAN", "starting_structure": "a measured one from the Crystallography Open Database"}, "ground_state": {"method": "r²SCAN", "program": "dft", "energy_above_hull_meV_per_atom": 0, "magnetic_order": "none"}, "notes_on_the_results": {"notes": ["By Löwdin's projections, Sb's valence shell holds 1.69 s and 1.92 p electrons, of which the p orbital along the axis of Vzz holds 0.85 electrons, and the two across it 0.53 each on average. These counts move charge from anions to cations, so they compare only between sites with like neighbours, and to about 0.03 electron. In our tests such counts followed large changes of a gradient, but not always those of about 10%. In a few test crystals an s electron was worth about −19 mm/s of shift, and a p electron +1."]}, "run_times": {"this_property": ["r²SCAN single point with electric field gradients (10 atoms, 200 k-points): 10 s on 4 vCPUs (AMD EPYC).", "r²SCAN single point (10 atoms, 200 k-points): 14 s on 4 vCPUs (AMD EPYC).", "Together these used 96 vCPU-seconds."]}}